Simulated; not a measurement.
{"fragment": "SiH2Cl", "formula": "SiH2Cl", "covered_by": "Si*, 18 in the cell, or 14.5 a nm²", "face": "tetragonal WSi₂(112)", "about": "Part of a network of reactions for the thermal atomic layer deposition of WSi2 on itself. The slab was cut from the crystal at rev-vdW-DF2's lattice (a = 3.226, c = 7.858 Å), and is 8.4 Å thick, with its lowest 57% of atoms held and Si outermost. In rev-vdW-DF2 it had the lowest surface energy of 19 endings of 9 low-index faces that aren't polar, each in its smallest cell, at chemical potentials midway between those of the film's equilibria with its two neighbouring solids. In rev-vdW-DF2's tests of this slab with Cl, CO and an adatom, a finer k-mesh than the energies' moved an energy of adsorption by up to 0.005 eV (0.3%), a wider cell (where the site was the same) by 0.04 eV (2.4%), and more held layers by 0.09 eV (5.5%), where the percentages are of those energies' mean size. Its outer atoms shift off their symmetric places, in patterns that lie within 0.02 eV a cell of one another. The film is taken to be this form of the crystal, though it may grow in another, or be amorphous.", "method": "Plane-wave PAW DFT in our DFT code. rev-vdW-DF2 made the structures and vibrations, from starts that learned potentials proposed, and r²SCAN+rVV10, optB88-vdW and RPBE are single points on those structures. optB88-vdW is close kin to rev-vdW-DF2, so their agreement shows little. RPBE has no dispersion, so it binds large fragments too weakly, to the slab and to each other. A star marks what is adsorbed. Energies are electronic, with no zero-point energy unless they say so. PET-MAD ran with D3 dispersion. The slab is W24Si60, with its lowest 48 atoms held, in a cell of 1.24 nm² by 27.5 Å, with a dipole correction. Its k-mesh is 2×2 shifted for structures and 3×3 for energies, which are extrapolated from a Gaussian smearing of 0.2 eV. Each energy had a search for lower electronic states. rev-vdW-DF2's also tested for a magnet, and the other methods have spin only where it found one. In a bond or a structure the slab's atoms are marked (s) and the layer's (l), and z is from the slab's highest atom under the layer alone. Atoms count as bonded within 1.22 times the sum of their covalent radii plus 0.1 Å, and hollows of different stacking aren't told apart. Wavenumbers are with the slab held still, so by the reduced mass the stretch of a bond to one of its atoms is too low, by up to about half where that atom is much the lighter. The layer is held still too, so the stretch of a heavy atom's bond to one of its light atoms can be several times too low. The layer serves as the surface. Its atoms stay near their places in the lowest arrangement found in which all touch the slab, and none of the slab's moves by over about 1.8 Å. Each energy is taken against that layer alone. Whatever the equation names is added to the whole layer. Whether such a layer would form, or last at a process's temperature, isn't tested here.", "the_layer_alone_in_rev-vdW-DF2": {"copies_by_their_bonds": {"Si to 1 Si": 7, "Si to 2 Si and 1 W": 6, "Si to 2 Si": 2, "Si to 1 Si and 1 W": 1, "Si to 3 Si and 1 W": 1, "Si to 3 Si": 1}, "contacts_of_bonding_length_between_copies": {"Si–Si": 27}, "it_rebuilds_the_face": "It moves atoms of the slab by up to about 1.4 Å."}, "known_errors": ["Against 9 binding energies of H, O and small molecules on Ru, Rh and Ir, derived from measurements, the mean absolute error was 0.33 eV (29% of the mean size) in rev-vdW-DF2, 0.49 (43%) in r²SCAN+rVV10, 0.33 (29%) in optB88-vdW and 0.29 (25%) in RPBE. In rev-vdW-DF2, all of them were too strong. RPBE's error is mostly that of NH₃ and two alkanes, which it binds too weakly or not at all. In rev-vdW-DF2, 7 differences between them of over 0.2 eV (0.61 on average) were 25% off, and 100% had the right sign. So rev-vdW-DF2 missed our pass mark (0.2 eV and 25%, with differences under 50% off and 85% right in sign). Trends between faces are barely tested. No measured case had a halogen, a precursor or a large ligand, or was on Mo or a compound.", "That check is of clean faces. Among spectators only two values were checked, water's binding among O on Ru and CO's barrier to burning among O on Rh (with 0.44 of a layer, against the measured 0.5), and the mean absolute error was 0.18 eV (20% of the mean size) in rev-vdW-DF2, 0.33 (37%) in r²SCAN+rVV10, 0.18 (21%) in optB88-vdW and 0.27 (30%) in RPBE. These are too few for a pass.", "A lower arrangement may exist. A fragment that is no step's reactant has seldom had such a start.", "Of 161 random states and tops on covered faces, a search twice as long from another seed found one lower by over 0.1 eV for 29 (18%), by 1.12 eV at most, and only a higher one for 25. It found one for 1 of the 2 that had none.", "In 14 random cases with no spin in the narrower cells, VASP's r²SCAN+rVV10 gave the saddles' heights over their two ends within 0.008 eV of this program's on average (1.0% of their mean size), and 0.04 eV at worst."], "search": "The learned potential PET-MAD relaxed 40 starts, and then 16 changes to the lowest. Another learned potential relaxed the lowest again, with more starts. DFT relaxed 5 of the proposed structures.", "reaction": "SiH4(g) + HCl(g) → SiH2Cl* + 1.5 H2(g)", "its_energy_eV": {"covered": {"rev-vdW-DF2": -1.88, "r²SCAN+rVV10": -1.94, "optB88-vdW": -2.2, "RPBE": -1.36, "range": "0.84 eV, 46% of their mean size (0.32 eV without RPBE)", "signs": "agree"}, "clean": {"rev-vdW-DF2": -1.7, "r²SCAN+rVV10": -1.8, "optB88-vdW": -1.76, "RPBE": -1.2}}, "rise_from_the_clean_face_eV": {"rev-vdW-DF2": -0.18, "r²SCAN+rVV10": -0.14, "optB88-vdW": -0.44, "RPBE": -0.16, "range": "0.30 eV, 130% of their mean size (0.30 eV without RPBE)", "signs": "agree"}, "in_rev-vdW-DF2": {"bonded": "Si to 1 Si", "bonded_on_the_clean_face": "Si to 1 Si", "bonds_to_the_slab_Å": {"Si1–Si(l)": [2.35]}, "own_bonds_Å": {"Si1–H2": 1.49, "Si1–H3": 1.49, "Si1–Cl4": 2.08}, "bader_charge_e": -0.02, "bader_charges_e": {"Si1": 2.01, "H2": -0.64, "H3": -0.64, "Cl4": -0.76}, "work_function_eV": {"the_layer_alone": 4.77, "with_it": 5.06}, "wavenumbers_cm-1": "15 32 66 106 293 446 502 665 767 886 2136 2162", "structure_Å": "Si1 0.00 0.00 4.69; H2 -1.42 0.45 4.53; H3 0.05 -1.33 5.37; Cl4 0.95 1.38 5.92; Si(l) 1.08 -0.02 2.60"}, "doubts": ["Some of these results are doubtful; see the notes after them."], "notes_on_the_results": {"doubts": ["SiH2Cl* moves distant atoms of the slab or the layer by up to 0.58 Å, so its energy may include a change of the face itself."]}, "run_times": ["a search for a fragment's layers with the learned potential PET-MAD (113 atoms): 3,032 s on 16 vCPUs (AMD EPYC).", "anneals by molecular dynamics, and relaxations with a learned potential, and not DFT (102 atoms): 103 s on one shared H100.", "relaxations with a learned potential, and not DFT, 2 runs (102 to 106 atoms): 2 to 14 s each on one shared H100.", "rev-vdW-DF2 relaxation of a slab in our DFT code, 10 runs (102 to 106 atoms): 54 to 268 s each on 16 vCPUs (AMD EPYC, Intel Xeon).", "rev-vdW-DF2 single point on a slab in our DFT code, with a search for lower electronic states, 4 runs (102 to 106 atoms): 28 to 291 s each on 16 vCPUs (AMD EPYC).", "a search for a fragment's poses with the learned potential PET-MAD (106 atoms): 236 s on 16 vCPUs (AMD EPYC).", "r²SCAN+rVV10 single point on a slab in our DFT code, with a search for lower electronic states, 2 runs (102 to 106 atoms): 154 to 221 s each on 16 vCPUs (AMD EPYC, Intel Xeon).", "optB88-vdW single point on a slab in our DFT code, with a search for lower electronic states, 2 runs (102 to 106 atoms): 45 to 70 s each on 16 vCPUs (AMD EPYC).", "RPBE single point on a slab in our DFT code, with a search for lower electronic states, 2 runs (102 to 106 atoms): 31 to 51 s each on 16 vCPUs (AMD EPYC).", "rev-vdW-DF2 force constants of an adsorbate by finite differences in our DFT code (106 atoms): 459 s on 16 vCPUs (Intel Xeon)."]}